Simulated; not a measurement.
{"property": "core-level binding energies and their shifts (XPS)", "surface": "bare monoclinic HfO₂(-111)", "species": "HNMe2 (dimethylamine), adsorbed whole. Its N is bonded to 1 Hf of the surface.", "structure_from": "r²SCAN+rVV10 in our DFT code relaxed it, after a search with a learned potential. It's the lowest structure found in which the adsorbate stays whole, and its reactions, which may lead lower, weren't searched for. In that functional it lies at -1.68 eV from the clean slab and the free adsorbate.", "series": ["Core levels after adsorption of ammonia and the methylamines on bare monoclinic HfO₂(-111), changing the number of methyl groups", "Core levels after adsorption of the secondary amines on bare monoclinic HfO₂(-111), changing the alkyl groups", "Core levels after adsorption of HNMe2 on bare oxides, changing the oxide", "Core levels after adsorption of HNMe2 on bare HfO₂, changing its form and face", "Core levels after adsorption of HNMe2 on monoclinic HfO₂(-111), changing how the surface is ended"], "slab": "The slab was cut from the bulk crystal, with 3 trilayers, of which the lowest is held. Its back is bare and relaxed. Here its cell has 72 O, 36 Hf, 2 C, N and 7 H in all, on 1.31 nm², which makes 0.76 of the added species per nm².", "definition": "A binding energy is the energy that takes one electron out of that atom's core shell, with the other electrons relaxed and the nuclei held, as in the main line of an X-ray photoelectron spectrum (XPS). It counts from the clean face's vacuum level, with the substrate's own lines held where they are on the clean face, as spectra are aligned in practice. A measured spectrum counts from the sample's Fermi level, and so lies several eV lower, so it's the distances between the lines here, the substrate's included, that compare with one. A shift is this line less the other, so that a positive one is a higher binding energy. Its initial-state part is the change in the depth of the shell's Kohn–Sham level without a hole, and its final-state part is the rest, which is negative where the hole is better screened. Satellites, multiplets and vibrations are left out.", "method": "Plane-wave PAW DFT in VASP 6.6.1, in r²SCAN, HSE06 and PBEsol, all on that one structure, with a cutoff of 450 eV, real-space projectors, Gaussian smearing of 0.05 eV, the Γ point, and the Coulomb kernel cut off across the vacuum. The PAW files are O, Hf_sv_GW, C, N_GW and H. Each energy is the difference of two self-consistent total energies, with and without the hole (ΔSCF). The hole is spherical and has no spin, and the rest of the core is frozen. The runs have no spin. The electron leaves the slab. Our own classical correction turns the thin slab, with a hole in every cell, into a thick solid with one hole. It treats the hole as a charge in a layered dielectric (after Komsa and Pasquarello, Phys. Rev. Lett. 110, 095505, 2013), whose permittivity is the slab's own answer to a field in r²SCAN. With a hole the bands' fillings are held, with few or no empty bands, so VASP's warnings of too few bands and of their order are expected. The energy is minimised until a step gains under 3 meV, or for at most 16 steps (twice, if those still gain over 30), in PBEsol from the ground state's orbitals, and then in each other functional from the last one's. That aims at the state which grows out of the ground state, though where the hole pulls an empty level down, electrons can drift into it. Charges are Bader's, from critic2, and count the hole's own. They're only a rough guide to a shift, since a hole makes its atom's basin swell, and the border between two atoms of one element moves easily. So a species' gain of Bader electrons overstates what the hole draws from the slab, most of all where its atom is bonded to the surface. A bond here is a distance within about 0.4 Å of the sum of two covalent radii.", "scale": "The calculation gives only differences, so each functional is made to match one measured line of each element, which no shift depends on: N 1s at 405.52 eV in NH3 gas (as given by Jana and Herbert, 2023); C 1s at 290.84 eV in CH4 gas (as given by Wang and Chong, 2025); Hf 4f7/2 at 14.2 eV from the Fermi level in hafnium (as given by the X-Ray Data Booklet), with HSE06 made to match r²SCAN on HfCl4 gas instead; O 1s at 539.9 eV in H2O gas (as given by Ozaki et al., 2016). ", "known_errors": "Our lab check was on OH, water and small molecules on oxides, half of them on TiO₂. r²SCAN missed 14 measured shifts between two lines of one element in one sample by 0.30 eV on average, or 11% of their mean size (HSE06 by 0.31 eV and PBEsol by 0.29 eV), and by 1.1 at most, and had the right sign in 14 of the 14 of 0.2 eV or more. It missed 4 distances between lines of unlike elements by 0.34 eV on average, or 0.16% (HSE06 by 0.26 eV and PBEsol by 0.53 eV), and by 0.5 at most. That met our own marks. It had no case like this one, with such a species on this sort of substrate, so these values' errors may be larger. A transition metal's own line in a compound is less sure: r²SCAN missed 6 measured shifts of Ti, Cr, Fe and Co between gases by 0.45 eV on average, or 18% (HSE06 by 0.30 eV). The scale of Hf is set in a metallic crystal, and carries over to other materials less well. On such scales r²SCAN's binding energies of gases were off from measurements by -0.1 to +0.1 eV for Sn, -1.2 to -0.3 eV for Ti, -1.1 to -0.3 eV for Cr, +0.3 to +0.4 eV for Fe and +0.2 to +0.9 eV for Co (at most 0.3%), and no other element was tested. A distance between such a line and another element's has that error too, and shifts between like compounds should be surer. On the molecules by which we chose the PAW files, r²SCAN's shifts differed on average from those of all-electron PySCF, whose whole core relaxes, by 0.04 eV for N (1%; 8 molecules; 0.02 eV in the final-state part alone), 0.05 eV for C (1%; 10 molecules; 0.03 eV in the final-state part alone), 0.04 eV for Hf (2%; 3 molecules; 0.25 eV in the final-state part alone) and 0.03 eV for O (2%; 8 molecules; 0.05 eV in the final-state part alone). In tests on a few insulators and semiconductors, a line moved by 0.03 eV on average and 0.16 at most with the holes twice as far apart, at the same coverage (21 holes, in PBEsol); by 0.03 eV on average and 0.10 at most with a thicker slab (9 holes, in PBEsol); by 0.01 eV on average and 0.08 at most with a finer k-mesh (15 holes, in PBEsol); by 0.03 eV on average and 0.13 at most with a cutoff of 600 eV and exact projectors (9 holes, in r²SCAN). Between our thin slabs of one compound, the distance of the substrate's own lines from each other varies by up to about 0.4 eV (0.7 in SrTiO₃). No shift of a surface species from a free molecule was checked against measurements, and such a one also has the error of the face's vacuum level. The lines are for this coverage, and include the field of the species in the other cells. In three PBEsol tests outside metals, a quarter of the coverage moved a line by 0.14 to 0.37 eV, or 14 to 27% of the species' change to the vacuum level. A line also depends on its structure: bonds 0.02 Å shorter moved one molecule's Hf 4f by 0.22 eV.", "substrate": {"about": "Its own lines are of a hole on one atom near the clean slab's middle, which is only 4 Å under its outermost atoms, moved by their initial-state shifts to the mean of that element's atoms there.", "binding_energy_eV": {"Hf 4f7/2": {"r²SCAN": 21.57, "HSE06": 21.54, "PBEsol": 21.24}, "O 1s": {"r²SCAN": 535.48, "HSE06": 535.48, "PBEsol": 535.65}}, "standard_deviation_of_those_atoms'_levels_in_r²SCAN_eV": {"Hf": 0.1, "O": 0.33}, "electronic_permittivity_in_the_slab's_middle_in_r²SCAN": 4.5, "change_of_the_vacuum_level_from_the_clean_face's_in_r²SCAN_eV": -0.66}, "lines": [{"line": "N 1s", "atom": "N1", "which_is": "N in HNMe2, bonded to H and 2 C, and to Hf of the surface", "atoms_like_it_with_itself": 1, "bond_lengths_ang": {"H": [1.02], "C": [1.47, 1.47], "surface Hf": [2.37]}, "height_over_the_clean_face's_outermost_heavy_atom_ang": 1.2, "binding_energy_eV": {"r²SCAN": 405.26, "HSE06": 405.33, "PBEsol": 405.32}, "shifts": [{"from": "free HNMe2's N bonded to H and 2 C", "eV": {"r²SCAN": 0.4, "HSE06": 0.46, "PBEsol": 0.35}, "initial-state_part_in_r²SCAN_eV": 2.05, "final-state_part_in_r²SCAN_eV": -1.65}], "in_r²SCAN": {"bader_charge_without_and_with_the_hole_e": [-1.25, -1.24], "species'_gain_of_bader_electrons_with_the_hole": 0.17, "correction_for_the_hole's_images_already_included_eV": 2.59}}, {"line": "C 1s", "atom": "C2", "which_is": "C in HNMe2, bonded to 3 H and N", "atoms_like_it_with_itself": 2, "bond_lengths_ang": {"H": [1.09, 1.09, 1.09], "N": [1.47]}, "height_over_the_clean_face's_outermost_heavy_atom_ang": 2.1, "binding_energy_eV": {"r²SCAN": 291.32, "HSE06": 291.36, "PBEsol": 291.26}, "shifts": [{"from": "free HNMe2's C bonded to 3 H and N", "eV": {"r²SCAN": -0.08, "HSE06": -0.06, "PBEsol": -0.15}, "initial-state_part_in_r²SCAN_eV": 1.18, "final-state_part_in_r²SCAN_eV": -1.26}], "in_r²SCAN": {"bader_charge_without_and_with_the_hole_e": [0.33, -0.79], "species'_gain_of_bader_electrons_with_the_hole": 0.11, "range_of_the_like_atoms'_initial-state_shifts_from_this_one_eV": [0.0, 0.2], "correction_for_the_hole's_images_already_included_eV": 2.7}}, {"line": "Hf 4f7/2", "atom": "Hf3", "which_is": "surface Hf bonded to 6 O, and to N of the species", "atoms_like_it_with_itself": 1, "bond_lengths_ang": {"O": [2.08, 2.1, 2.11, 2.15, 2.23, 2.3], "species N": [2.37]}, "height_over_the_clean_face's_outermost_heavy_atom_ang": -1.1, "binding_energy_eV": {"r²SCAN": 21.74, "HSE06": 21.73, "PBEsol": 21.4}, "shifts": [{"from": "the substrate's own line", "eV": {"r²SCAN": 0.17, "HSE06": 0.2, "PBEsol": 0.16}, "initial-state_part_in_r²SCAN_eV": 0.12, "final-state_part_in_r²SCAN_eV": 0.05}], "in_r²SCAN": {"bader_charge_without_and_with_the_hole_e": [2.64, 2.76], "correction_for_the_hole's_images_already_included_eV": 2.24}}], "agreement_of_the_functionals": {"shifts_whose_sign_they_agree_on": 2, "shifts_whose_sign_they_disagree_on": 0, "other_shifts_within_0.1_eV_of_zero_in_one_or_more": 1, "their_mean_span": "0.07 eV, or 34% of the shifts' mean size"}, "clean_face's_top_atoms'_binding_energies_in_r²SCAN_eV": ["Hf bonded to 6 O, 1.4 Å deep: 21.67", "Hf bonded to 7 O, 1.4 Å deep: 21.33"], "structure": {"about": "In Å, with z along the outward normal. The atoms with lines are numbered, and the rest of the species and the slab's nearest atoms follow.", "cell_ang": [[11.87, 0.0, 0.0], [-4.945, 11.033, 0.0], [0.0, 0.0, 22.0]], "atoms": ["N1 0.00 0.00 0.00", "C2 -1.18 -0.03 0.88", "Hf3 -0.60 -0.35 -2.26", "C 1.10 -0.79 0.58", "H -1.97 0.59 0.45", "H -1.55 -1.05 0.95", "H -0.94 0.34 1.88", "H 0.32 0.97 -0.10", "H 2.01 -0.59 0.02", "H 0.86 -1.85 0.53", "H 1.28 -0.50 1.62", "O -1.80 -1.93 -1.63", "O -0.55 -0.70 -4.33", "O 1.42 0.23 -2.46", "O 0.63 -2.10 -2.17", "O -2.61 0.12 -3.10", "O -1.24 1.80 -1.74", "O 1.47 2.65 -1.20", "Hf 2.54 -1.56 -2.68", "O 4.40 -1.96 -1.76", "O 0.87 -4.63 -1.20", "Hf 0.00 3.60 -2.13", "Hf -3.65 -1.78 -2.63", "Hf -2.27 0.17 -5.21", "Hf -0.65 -3.77 -2.12", "Hf -3.07 2.14 -2.66", "Hf 2.61 1.89 -2.65", "O -4.73 -0.97 -1.20"]}, "run_times": ["the ground state of a slab in VASP, in PBEsol and then r²SCAN and then HSE06, with its answer to a field (118 atoms): 1,905 s on 16 vCPUs (AMD EPYC).", "a core hole of a slab in VASP, in PBEsol and then r²SCAN and then HSE06, 3 runs (118 atoms): 1,318 to 3,275 s each on 16 vCPUs (AMD EPYC, Intel Xeon)."]}